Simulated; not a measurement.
{"formula": "C14H19NO5", "space_group": "P1", "property": "orbital make-up of the electronic states", "method": {"name": "r²SCAN+rVV10, with Löwdin's projections of the states", "program": "our DFT code", "known_error": "In our tests on 61 crystals, our DFT code and VASP agreed within 0.05 eV on a centre and 1 point on a share nine times in ten, but another choice of orbitals often changes a share by 10 to 60% of itself, and typically moves a centre by 0.1 eV, or by 0.3 for an early metal's d and 0.7 for a metal's p."}, "notes": ["Our DFT code projects the states on free atoms' orbitals, made orthogonal by Löwdin's method, and our own script averages over energy, so counts and shares are approximate.", "A shell's centre is the mean energy of the middle 80% of its filled states, over all its element's atoms, and its marks are the means around their 10% and 90% points. Its count includes its share of the bonds, so a formally empty shell has one too.", "Energies are from the valence-band top, and states are counted down to −12 eV. A shell may have gaps between its marks, so its centre is a mean and needn't be a level. Weight in a distant band can pull a mark far out, and the centre too.", "The shares of the highest filled and the lowest empty state are means over any states that are degenerate with them. Those within 0.3 eV can differ, since a flatter band nearby can outweigh that state.", "The rest of the states lies in shells that aren't named, such as most elements' outer s, or in no orbital, as between the atoms.", "The remaining notes are on the crystal's structure and ground state.", "In a crystal of molecules, the gap in r²SCAN+rVV10 was typically 35 to 45% narrower than by G₀W₀ in our tests."], "caution": "Some of these results are doubtful; see the notes after them.", "structure": {"cell": {"a": 7.032, "b": 7.26, "c": 8.019, "alpha": 103.62, "beta": 116.98, "gamma": 97.4}, "sites": [["C", "1a", 0, 0, 0], ["C", "1a", 0.0095, 0.7463, 0.3825], ["C", "1a", 0.1147, 0.5617, 0.919], ["C", "1a", 0.127, 0.0521, 0.8998], ["C", "1a", 0.2127, 0.8416, 0.2082], ["C", "1a", 0.2327, 0.7936, 0.3912], ["C", "1a", 0.3286, 0.6169, 0.4066], ["C", "1a", 0.3947, 0.9739, 0.5731], ["C", "1a", 0.6775, 0.7446, 0.9495], ["C", "1a", 0.7144, 0.2547, 0.3996], ["C", "1a", 0.744, 0.3779, 0.5802], ["C", "1a", 0.8702, 0.784, 0.911], ["C", "1a", 0.9214, 0.2527, 0.4314], ["C", "1a", 0.968, 0.4434, 0.7105], ["H", "1a", 0.0117, 0.04, 0.747], ["H", "1a", 0.0352, 0.7197, 0.5189], ["H", "1a", 0.2171, 0.4832, 0.2817], ["H", "1a", 0.2317, 0.2032, 0.9774], ["H", "1a", 0.2322, 0.9543, 0.897], ["H", "1a", 0.3321, 0.1037, 0.57], ["H", "1a", 0.3528, 0.5893, 0.5421], ["H", "1a", 0.3728, 0.8565, 0.2136], ["H", "1a", 0.4216, 0.9449, 0.7084], ["H", "1a", 0.4868, 0.6427, 0.4094], ["H", "1a", 0.4685, 0.5351, 0.932], ["H", "1a", 0.5552, 1.0091, 0.5808], ["H", "1a", 0.5602, 0.1769, 0.264], ["H", "1a", 0.6161, 0.4076, 0.6127], ["H", "1a", 0.8038, 0.7264, 0.7511], ["H", "1a", 0.8929, 0.0958, 1.0022], ["H", "1a", 0.8948, 0.6131, 0.2587], ["H", "1a", 0.9836, 0.1808, 0.3405], ["H", "1a", 0.932, 0.867, 0.3696], ["O", "1a", 0.0771, 0.3644, 0.6194], ["O", "1a", 0.145, 0.0174, 0.2028], ["O", "1a", 0.3031, 0.5404, 1.0117], ["O", "1a", 0.5929, 0.5541, 0.9017], ["O", "1a", 0.6088, 0.8742, 1.0105], ["N", "1a", 0.0439, 0.6936, 1.0124]], "relaxed_in": "r²SCAN+rVV10", "starting_structure": "a measured one from the Crystallography Open Database"}, "values": {"filled_shells": {"C 2p": {"electrons_per_atom": 2.7, "centre_eV": -4.64, "lower_mark_eV": -9.0, "upper_mark_eV": -1.4}, "H 1s": {"electrons_per_atom": 0.7, "centre_eV": -5.23, "lower_mark_eV": -10.9, "upper_mark_eV": -2.4}, "O 2p": {"electrons_per_atom": 4.5, "centre_eV": -3.87, "lower_mark_eV": -8.2, "upper_mark_eV": -0.8}, "N 2p": {"electrons_per_atom": 3.3, "centre_eV": -4.76, "lower_mark_eV": -9.8, "upper_mark_eV": -0.4}}, "shares_within_0.3_eV_of_the_valence_band_top_percent": {"C 2p": 61, "O 2p": 21, "N 2p": 12, "H 1s": 4, "the rest": 2}, "shares_within_0.3_eV_of_the_conduction_band_bottom_percent": {"C 2p": 66, "O 2p": 21, "N 2p": 8, "H 1s": 1, "the rest": 4}, "shares_of_the_highest_filled_state_percent": {"C 2p": 63, "O 2p": 15, "N 2p": 15, "H 1s": 5, "the rest": 2}, "shares_of_the_lowest_empty_state_percent": {"C 2p": 66, "O 2p": 20, "N 2p": 8, "H 1s": 1, "the rest": 4}}, "ground_state": {"method": "r²SCAN+rVV10", "program": "our DFT code", "energy_above_hull_meV_per_atom": 184, "magnetic_order": "none"}, "notes_on_the_results": {"notes": ["What a shell has below the lowest energy that is counted, as in the 2s bands of N, O and F, is left out, so its count can be short. That limit may run through a band here, so the marks and centres of H 1s may depend on it.", "The remaining notes are on the crystal's structure and ground state.", "Its volume ends 8% smaller than in the measured structure from which it began. The calculation leaves out thermal and zero-point expansion."]}, "run_times": {"this_property": ["Our DFT code, r²SCAN+rVV10 single point with density of states (39 atoms, 4×4×4 k-mesh, 648-point k-mesh for the density of states): 1.9 min on 16 vCPUs (AMD EPYC)."]}}